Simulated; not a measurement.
{"formula": "Ca3Ge4", "space_group": "P6_3/m", "property": "point defect", "of": {"defect": "B on Ge's site", "site": ["Ge", "2d", "2/3", "1/3", 0.25]}, "method": {"name": "r²SCAN supercell at one k-point, searched from several starting structures in PBEsol, corrected for its size, and set against HSE06's band edges", "program": "VASP 6.6.1, with our DFT code for the band edges and the permittivity, and pydefect 0.10.1 for the correction", "known_error": "Twenty-four acceptors' levels were 0.26 eV from measured ones on average, and mostly too deep; formation energies were 0.5 eV off for Schottky and Frenkel pairs, nearly all in halides, and a like calculation of neutral oxygen vacancies was 0.8 eV off."}, "notes": ["Only the nearest neighbours are listed, so longer bonds may be left out."], "caution": "Some of these results are doubtful; see the notes after them.", "values": {"host_band_gap_eV": 0.7, "stable_charges": [0, -1], "transition_levels": [{"charges": "0/-1", "above_valence_band_eV": 0.02, "below_conduction_band_eV": 0.68, "kind": "shallow acceptor"}], "formation_energy_with_fermi_level_at_valence_band_top_eV": {"0": 1.68, "-1": 1.7}, "formation_energy_with_fermi_level_in_mid_gap_eV": 1.35, "growth_for_these_energies": {"favours_the_defect": "most", "chemical_potentials_from_elements_at_0_K_eV": {"B": -0.33, "Ge": -0.17}, "in_equilibrium_with": ["the phases into which the crystal would decompose, in its place", "solid CaGe from the Materials Project", "solid CaGe₂ from the Materials Project", "solid CaB₆ from the Materials Project"]}}, "structure": {"cell": {"a": 8.711, "c": 15.166}, "sites": [["Ca", "2a", 0, 0, 0.25], ["Ca", "2b", 0, 0, 0], ["Ca", "2c", "1/3", "2/3", 0.25], ["Ca", "12i", 0.0914, 0.4252, 0.5997], ["Ge", "2d", "2/3", "1/3", 0.25], ["Ge", "4f", "1/3", "2/3", 0.0526], ["Ge", "6h", 0.3697, 0.0563, 0.25], ["Ge", "12i", 0.0897, 0.3462, 0.1049]], "relaxed_in": "r²SCAN", "starting_structure": "a calculated one from the Materials Project"}, "ground_state": {"method": "r²SCAN", "program": "our DFT code", "energy_above_hull_meV_per_atom": 13, "magnetic_order": "none"}, "notes_on_the_results": {"notes": ["Charges from +1 to −1 were calculated, in a supercell of 126 atoms whose images lie 15.1 Å apart. There, at one mean-value k-point, away from Γ, VASP relaxed ten defect structures with PBEsol, and then, with r²SCAN, the best at each charge that the defect held. A relaxation stops, often at its first step in the second functional, once it is predicted to gain under 4 meV more in the first or 8 meV in the second, and that gain is counted. One that runs out of steps may have up to 50 meV left. The size correction (after Kumagai and Oba) uses a static permittivity of 26 to 30 by axis, from our DFT code's perturbation theory with r²SCAN. That functional gives this crystal a direct gap of only 0.53 eV, so the permittivity is a rough one, from a coarse k-mesh that avoids the points of high symmetry. Of three sites it is on the one that is lowest at a charge of −1, by 0.33 and 0.97 eV in PBEsol. Its other charges were started only there, and on another site its levels may differ. Of the four sites that Ge has, only three were calculated.", "Aligned by the mean electrostatic potential, HSE06's valence-band top lies 0.10 eV below r²SCAN's, and its conduction-band bottom 0.12 eV above r²SCAN's, whose gap is 0.48 eV with the supercell's settings. Unless it is said below, a deep level stays put while those edges move, so its depth changes by that edge's shift.", "The level (0/−1) is shallow: no deeper state of its hole was found by a search that began in PBEsol, and a hydrogen-like model with a calculated band mass of 0.86 free-electron masses binds it by roughly 0.016 eV.", "At a charge of −1, it has 3 Ge at 2.16 Å, where Ge had 3 Ge at 2.50 Å.", "These energies put the crystal 13 meV per atom above its competing phases of other formulas, which is within the functional's error, so it is taken as level with them, which narrows the chemical potentials' range or fixes them.", "The remaining notes are on the crystal's structure and ground state.", "Learned potentials relaxed some other structures of this formula and put them higher, and DFT didn't calculate them, so one may still be lower.", "In r²SCAN, a gap as narrow as this crystal's is often half the real one, or less."]}, "run_times": {"this_property": ["Our DFT code, r²SCAN single point (42 atoms, 18 k-points): 36 s on 4 vCPUs (Intel Xeon).", "Our DFT code, HSE06 single point with band energies (42 atoms, 2×2×2 k-mesh, bands at 3 k-points): 6.2 min on 32 vCPUs (Intel Xeon).", "Our DFT code, r²SCAN single point with band energies (42 atoms, 32 k-points, bands at 4 k-points): 17 s on 16 vCPUs (AMD EPYC).", "Our DFT code, r²SCAN DFPT permittivity and Born charges with their ground state (42 atoms, 18 k-points): 22 min on 16 vCPUs (AMD EPYC).", "Our DFT code, r²SCAN DFPT Γ-point phonons with their ground state (42 atoms, 18 k-points): 5.1 h on 16 vCPUs (AMD EPYC).", "pydefect, finite-size charge corrections, 9 runs: 2 to 3 s each on 4 vCPUs (AMD EPYC), summing to 24 s.", "Its runs, timed or not, include those on the perfect crystal, and any on an element, but not those behind its hull of competing phases."]}}